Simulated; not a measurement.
{"formula": "Ba4Zn3Ga", "space_group": "Pmm2", "property": "Bader charges", "method": {"name": "r²SCAN, with Bader's analysis of the density", "program": "our DFT code", "known_error": "In our tests on over 100 crystals, our DFT code's and VASP's mean charges of an element differed by 0.01 e in the median, and by about 0.3 e at most, in perchlorates, where our DFT code's match a calculation with all the electrons."}, "notes": ["Sites are numbered by element in the order of the structure's list, and are given only where an element's atoms differ by 0.05 e or more.", "A Bader charge is not an oxidation state: in a salt it's usually smaller, and in an alloy it also counts how the atoms share the space.", "Our own script averages the atoms' charges, and gives any maximum of the density on a bond between two like atoms of a non-metal or metalloid to those atoms.", "Electrons between the atoms, as in an electride, count as an atom's unless the density has a maximum there."], "values": {"mean_charges_e": {"Ba": 1.0, "Zn": -0.94, "Ga": -1.15}, "charges_of_unlike_sites_e": {"Ba1": 1.03, "Ba2": 0.98, "Ba3": 0.98, "Ba4": 1.0, "Zn1": -1.0, "Zn2": -0.86, "Zn3": -0.97}, "mean_basin_volumes_Å3": {"Ba": 35.1, "Zn": 33.2, "Ga": 36.6}}, "structure": {"cell": {"a": 4.619, "b": 5.387, "c": 11.116}, "sites": [["Ba", "1a", 0, 0, 0], ["Ba", "1b", 0, 0.5, 0.4972], ["Ba", "1c", 0.5, 0, 0.3014], ["Ba", "1d", 0.5, 0.5, 0.8001], ["Zn", "1a", 0, 0, 0.6888], ["Zn", "1b", 0, 0.5, 0.1896], ["Zn", "1c", 0.5, 0, 0.6094], ["Ga", "1d", 0.5, 0.5, 0.1086]], "relaxed_in": "r²SCAN", "starting_structure": "a calculated one from the Alexandria database"}, "ground_state": {"method": "r²SCAN", "program": "our DFT code", "energy_above_hull_meV_per_atom": 3, "magnetic_order": "none"}, "run_times": {"this_property": ["Our DFT code, r²SCAN single point with Bader charges (8 atoms, 336 k-points): 54 s on 4 vCPUs (AMD EPYC)."]}}